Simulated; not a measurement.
{"material": "amorphous SiO₂/largely crystalline HfO₂ with an oxide layer of 75% Ba and 25% V", "family": "dipole layers between amorphous silica and largely crystalline hafnia", "design": {"dopant": "V", "codopant": "Ba", "share": 75}, "added_cations_1e14_per_cm2": {"Ba": 5.44, "V": 1.81}, "method": "Learned potentials made this structure. NEP89 quenched the two films, and PET-MAD relaxed them, and then, with every mass set to 25 u, melted the middle of the stack at 5000 K, held it at 3200 K for 4.5 ps, cooled it to 1400 K in 9 ps and then to 100 K, and relaxed it. r²SCAN at 500 eV (PAW, Γ point, dipole correction) then relaxed it for up to 12 steps, towards 0.12 eV/Å. Atoms tagged 0 stayed where the potentials put them, and those tagged 2 moved as one body. The undoped stacks' and crystalline oxides' values were calculated beforehand in the DFT code, with the same PAW files. A threshold shift is the vacuum step of a blank, which is the same stack with a layer of HfO₂, less this stack's.", "check_against_measurements": "This method missed its check: for six elements, differences between mean shifts were 0.32 V off, where 0.25 was allowed and predicting no change gives 0.44. That supports a large change's direction, and not its size. The other quantities are unchecked. No measured shift was compared for Ba. No measured shift was compared for V.", "limits": "There is no silicon channel, gate metal or fixed charge, and the layer was put at the interface by hand. The potentials have no explicit long-range electrostatics. PET-MAD's energies favour large dipoles more than r²SCAN's do, so it probably exaggerates differences between layers. The slab's free faces can set its gap. The melt's height is fixed by an assumed volume for each oxide, which the added thickness mostly repeats.", "note": "This is one small glass. Its step scatters from glass to glass by 0.6 to 1.2 V, depending on the layer, so only the mean of many is a prediction. A state's shares are as the DFT code divides it among the atoms, and another division would give other shares.", "zero_of_the_shifts": "The blank only adds HfO₂ to HfO₂, which should shift nothing, yet its vacuum step lies 0.26 ± 0.05 V from that of the stack with no layer, for an unknown cause. So the zero of these shifts is unsure by about that much, and those from the blank were mostly more negative than the measured ones.", "threshold_shift_of_all_cells_V": {"mean": -1.229, "standard_error": 0.091, "cells": 128, "mean_from_the_stack_with_no_layer": -0.965}, "r2SCAN": {"vacuum_step_hafnia_less_silica_eV": -1.721, "slab_gap_eV": 1.742, "highest_filled_state_shares": {"O": 0.95, "Si": 0.04, "Hf": 0.0, "Ba": 0.0, "V": 0.0}, "lowest_empty_state_shares": {"O": 0.26, "Si": 0.0, "Hf": 0.03, "Ba": 0.0, "V": 0.71}, "threshold_shift_V": -0.185, "largest_force_left_eV_per_angstrom": 0.065, "dopants": {"Ba": {"effective_coordination_number": 5.53, "oxygen_bond_angstrom": 2.749, "share_of_its_oxygens_on_Si": 0.64, "share_of_its_oxygens_on_Hf": 0.36}, "V": {"effective_coordination_number": 4.07, "oxygen_bond_angstrom": 1.735, "share_of_its_oxygens_on_Si": 0.25, "share_of_its_oxygens_on_Hf": 0.5}}, "Si_O_Si_bridges": 41, "oxygens_on_one_Si": 15, "O_O_bonds": 0}, "structure_from_the_learned_potentials": {"cell_angstrom": [10.5, 10.5, 30.0], "elements": "O O O O O Si O Si O O O O Si O Si O Si O Si O O O O Si O Si Si Si O Si O O O Si O Si Si O Si Si O O Si O O Si O Si O O O O O O O Si Si O O O O Si O O O O O O Si O O Si O Hf O O O O Hf Hf O O Hf O O Hf O O Hf O Hf O O O O O Hf O Hf O O O O O O O Hf O O O Hf Hf Hf O O Hf O Hf Hf O O O Hf Hf Hf O O O O O O Hf Hf Hf O O Hf O O O O O O Hf Ba O Ba O Ba V O O Ba O O O Ba O O O O Ba V", "tags": "0001011101010110011000000001011011100000001011011100110001011111101111011222212112112211212122221211222212212112211212122211112221121112111112121111111111111111111", "positions_angstrom": [[1.98, 3.914, 8.033], [7.871, 2.614, 8.151], [5.545, 5.747, 6.655], [5.803, 8.238, 10.661], [4.013, 0.08, 6.075], [3.515, 0.928, 11.943], [4.449, 6.545, 9.213], [7.062, 7.601, 17.12], [9.98, 6.447, 5.273], [8.926, 3.996, 13.182], [4.756, 4.007, 8.423], [9.679, 9.461, 11.686], [0.583, 4.335, 8.763], [8.805, 1.471, 12.527], [5.935, 9.287, 11.883], [0.914, 9.46, 9.012], [7.845, 2.907, 6.536], [6.459, 6.186, 16.6], [2.438, 10.022, 9.474], [8.814, 4.104, 6.015], [8.344, 1.584, 5.7], [6.611, 7.559, 8.332], [1.002, 4.284, 5.619], [5.262, 9.753, 6.691], [1.362, 9.98, 6.499], [8.335, 0.04, 6.223], [10.143, 5.045, 6.114], [2.169, 0.208, 19.187], [5.351, 8.254, 6.068], [5.13, 3.537, 12.093], [2.978, 9.294, 19.251], [2.798, 0.661, 8.326], [1.074, 4.348, 12.412], [8.73, 0.209, 11.457], [4.66, 10.271, 11.997], [9.176, 7.733, 5.912], [5.084, 4.227, 6.853], [10.095, 8.07, 7.208], [2.203, 3.553, 6.445], [0.196, 9.522, 7.564], [6.27, 3.27, 6.285], [4.989, 9.603, 8.278], [8.151, 2.944, 12.243], [9.394, 0.018, 7.478], [8.934, 0.917, 9.992], [4.438, 5.005, 9.699], [2.123, 1.965, 6.14], [1.833, 5.353, 11.31], [1.776, 0.326, 17.59], [5.515, 4.614, 10.895], [6.756, 10.362, 6.562], [8.835, 9.25, 5.294], [2.283, 6.682, 12.059], [6.076, 8.596, 13.314], [10.26, 2.956, 8.935], [2.582, 0.539, 6.727], [6.294, 7.138, 6.785], [3.368, 8.73, 9.714], [7.734, 7.048, 6.104], [4.406, 4.205, 13.35], [8.332, 3.358, 10.673], [10.275, 5.002, 13.291], [9.902, 6.436, 12.681], [4.263, 2.293, 11.46], [2.37, 0.357, 10.899], [10.331, 5.324, 7.716], [3.04, 4.648, 10.47], [0.67, 5.321, 10.072], [8.826, 2.418, 9.429], [6.574, 2.894, 12.616], [3.7, 4.014, 6.037], [4.962, 8.158, 9.228], [1.984, 3.702, 18.944], [1.789, 7.391, 23.199], [5.286, 0.708, 24.727], [0.038, 1.021, 22.9], [5.285, 3.515, 24.665], [9.939, 2.807, 18.797], [8.789, 2.14, 23.194], [5.231, 1.246, 18.925], [1.179, 6.677, 16.953], [1.786, 0.708, 24.722], [3.421, 3.38, 20.436], [7.33, 7.59, 18.794], [5.29, 8.768, 24.673], [5.29, 7.392, 23.203], [3.723, 7.157, 18.335], [10.146, 8.023, 18.691], [3.539, 10.056, 24.298], [3.325, 5.476, 20.151], [0.04, 10.058, 24.296], [5.392, 7.516, 21.059], [3.538, 1.022, 22.907], [8.789, 5.955, 24.724], [5.284, 5.954, 24.726], [7.042, 8.8, 22.722], [9.079, 1.092, 19.333], [0.038, 6.274, 22.905], [6.994, 8.728, 20.542], [6.39, 3.148, 16.311], [1.787, 5.954, 24.72], [3.538, 6.275, 22.904], [1.785, 3.515, 24.659], [7.038, 6.276, 22.911], [5.339, 2.494, 21.052], [3.532, 3.544, 22.709], [0.036, 4.804, 24.289], [0.715, 0.078, 19.945], [0.038, 8.795, 22.718], [8.779, 4.672, 20.866], [0.164, 3.732, 20.404], [3.534, 4.805, 24.291], [5.287, 2.14, 23.198], [8.846, 2.196, 21.071], [0.209, 4.781, 14.823], [7.04, 10.058, 24.303], [9.39, 0.394, 17.437], [1.787, 2.14, 23.191], [3.537, 7.508, 20.332], [1.792, 8.766, 24.668], [8.787, 3.516, 24.663], [0.033, 3.546, 22.706], [2.376, 5.48, 18.178], [5.619, 4.477, 17.387], [10.459, 8.757, 20.628], [8.471, 8.036, 16.418], [7.036, 3.549, 22.712], [7.038, 1.025, 22.913], [8.79, 8.767, 24.676], [4.588, 0.427, 17.27], [3.442, 8.71, 15.466], [7.036, 4.805, 24.296], [7.194, 3.38, 20.529], [3.989, 8.952, 17.251], [8.822, 7.461, 21.016], [8.793, 0.709, 24.724], [8.785, 6.047, 19.446], [1.701, 2.616, 21.168], [4.771, 3.275, 18.798], [1.656, 7.693, 21.049], [0.298, 8.978, 15.957], [3.547, 8.798, 22.717], [0.301, 5.56, 19.578], [8.79, 7.394, 23.204], [8.992, 3.398, 16.19], [8.71, 9.909, 20.424], [1.105, 8.662, 13.179], [3.268, 1.293, 19.663], [4.627, 6.684, 14.126], [10.11, 7.384, 17.091], [9.273, 5.897, 17.419], [7.085, 4.767, 19.011], [2.366, 3.251, 14.669], [7.23, 1.853, 19.062], [3.653, 4.846, 16.78], [3.004, 1.057, 13.454], [5.425, 0.341, 14.728], [5.927, 8.71, 16.832], [0.377, 1.218, 15.357], [7.186, 10.236, 11.514], [5.818, 10.069, 19.844], [8.824, 7.234, 10.45], [0.328, 0.086, 16.544]]}, "structure_after_r2SCAN": {"cell_angstrom": [10.5, 10.5, 30.0], "elements": "O O O O O Si O Si O O O O Si O Si O Si O Si O O O O Si O Si Si Si O Si O O O Si O Si Si O Si Si O O Si O O Si O Si O O O O O O O Si Si O O O O Si O O O O O O Si O O Si O Hf O O O O Hf Hf O O Hf O O Hf O O Hf O Hf O O O O O Hf O Hf O O O O O O O Hf O O O Hf Hf Hf O O Hf O Hf Hf O O O Hf Hf Hf O O O O O O Hf Hf Hf O O Hf O O O O O O Hf Ba O Ba O Ba V O O Ba O O O Ba O O O O Ba V", "tags": "0001011101010110011000000001011011100000001011011100110001011111101111011222212112112211212122221211222212212112211212122211112221121112111112121111111111111111111", "positions_angstrom": [[1.98, 3.914, 8.033], [7.871, 2.614, 8.151], [5.545, 5.747, 6.655], [5.78, 8.219, 10.648], [4.013, 0.08, 6.075], [3.461, 0.929, 11.877], [4.424, 6.55, 9.192], [6.495, 7.779, 16.543], [9.98, 6.447, 5.273], [8.891, 4.005, 13.087], [4.756, 4.007, 8.423], [9.377, 9.381, 11.589], [0.583, 4.335, 8.763], [8.672, 1.454, 12.464], [5.882, 9.352, 11.803], [0.914, 9.46, 9.012], [7.845, 2.907, 6.536], [5.943, 6.347, 16.018], [2.418, 10.028, 9.46], [8.814, 4.104, 6.015], [8.344, 1.584, 5.7], [6.611, 7.559, 8.332], [1.002, 4.284, 5.619], [5.262, 9.753, 6.691], [1.362, 9.98, 6.499], [8.335, 0.04, 6.223], [10.143, 5.045, 6.114], [1.545, 0.414, 18.594], [5.351, 8.254, 6.068], [5.054, 3.543, 12.055], [2.325, 9.488, 18.628], [2.798, 0.661, 8.326], [1.053, 4.347, 12.391], [8.563, 0.216, 11.361], [4.513, 10.196, 11.915], [9.176, 7.733, 5.912], [5.084, 4.227, 6.853], [10.095, 8.07, 7.208], [2.203, 3.553, 6.445], [0.196, 9.522, 7.564], [6.27, 3.27, 6.285], [4.989, 9.603, 8.278], [8.084, 2.949, 12.178], [9.394, 0.018, 7.478], [8.943, 0.925, 9.949], [4.409, 5.01, 9.674], [2.123, 1.965, 6.14], [1.798, 5.332, 11.271], [1.134, 0.624, 17.017], [5.474, 4.646, 10.888], [6.756, 10.362, 6.562], [8.835, 9.25, 5.294], [2.25, 6.681, 11.973], [6.133, 8.725, 13.236], [10.26, 2.956, 8.935], [2.582, 0.539, 6.727], [6.294, 7.138, 6.785], [3.351, 8.738, 9.7], [7.734, 7.048, 6.104], [4.255, 4.196, 13.262], [8.275, 3.369, 10.623], [10.255, 4.997, 13.251], [9.872, 6.432, 12.671], [4.286, 2.254, 11.384], [2.286, 0.386, 10.86], [10.331, 5.324, 7.716], [3.013, 4.63, 10.438], [0.633, 5.31, 10.067], [8.827, 2.423, 9.409], [6.518, 2.953, 12.616], [3.7, 4.014, 6.037], [4.937, 8.164, 9.215], [1.432, 3.906, 18.293], [1.159, 7.603, 22.61], [4.656, 0.92, 24.138], [-0.592, 1.234, 22.312], [4.655, 3.727, 24.076], [9.382, 2.957, 18.264], [8.159, 2.353, 22.606], [4.612, 1.437, 18.345], [0.604, 6.962, 16.406], [1.156, 0.921, 24.133], [2.801, 3.603, 19.821], [6.716, 7.76, 18.22], [4.66, 8.98, 24.084], [4.66, 7.604, 22.615], [3.153, 7.358, 17.771], [9.511, 8.212, 18.159], [2.91, 10.269, 23.71], [2.685, 5.686, 19.566], [-0.59, 10.271, 23.708], [4.762, 7.716, 20.478], [2.908, 1.235, 22.318], [8.159, 6.168, 24.136], [4.654, 6.167, 24.138], [6.413, 9.012, 22.133], [8.448, 1.271, 18.758], [-0.592, 6.487, 22.316], [6.367, 8.907, 19.945], [5.86, 3.193, 15.856], [1.157, 6.167, 24.131], [2.908, 6.488, 22.316], [1.155, 3.728, 24.071], [6.408, 6.488, 22.323], [4.714, 2.687, 20.475], [2.902, 3.757, 22.121], [-0.594, 5.016, 23.7], [0.095, 0.272, 19.366], [-0.592, 9.008, 22.13], [8.156, 4.87, 20.3], [-0.466, 3.934, 19.853], [2.904, 5.017, 23.702], [4.657, 2.353, 22.609], [8.219, 2.397, 20.49], [0.121, 4.729, 14.793], [6.41, 10.27, 23.714], [8.719, 0.683, 16.806], [1.157, 2.352, 22.602], [2.906, 7.711, 19.749], [1.162, 8.978, 24.079], [8.157, 3.729, 24.074], [-0.597, 3.758, 22.117], [1.822, 5.691, 17.528], [5.124, 4.63, 16.82], [9.842, 8.965, 20.054], [7.894, 8.274, 15.875], [6.406, 3.762, 22.123], [6.409, 1.238, 22.324], [8.16, 8.98, 24.088], [3.995, 0.622, 16.685], [2.81, 8.664, 14.959], [6.407, 5.018, 23.707], [6.57, 3.571, 19.949], [3.405, 9.114, 16.659], [8.204, 7.66, 20.444], [8.163, 0.921, 24.135], [8.198, 6.252, 18.874], [1.088, 2.832, 20.571], [4.206, 3.48, 18.232], [1.03, 7.9, 20.47], [-0.291, 9.194, 15.453], [2.917, 9.011, 22.128], [-0.318, 5.73, 18.998], [8.16, 7.607, 22.616], [8.55, 3.593, 15.802], [8.077, 10.104, 19.843], [0.958, 8.712, 12.973], [2.654, 1.488, 19.078], [4.347, 6.811, 13.631], [9.521, 7.612, 16.54], [8.681, 6.118, 16.842], [6.532, 4.935, 18.414], [2.218, 3.105, 14.644], [6.617, 2.034, 18.505], [3.188, 5.078, 16.245], [2.981, 1.087, 13.383], [5.553, 0.621, 14.508], [5.349, 8.88, 16.262], [-0.142, 1.383, 14.764], [6.97, 10.442, 11.315], [5.195, 10.237, 19.228], [8.625, 7.14, 10.426], [-0.298, 0.315, 15.974]]}, "run_times": ["melt and quench of 2 cells with the learned potential PET-MAD, 64 runs (163 atoms): 2,195 to 5,053 s each on 4 vCPUs (AMD EPYC, Intel Xeon).", "r²SCAN relaxation, 128 runs (163 atoms): 127 to 901 s each on 16 vCPUs (AMD EPYC, Intel Xeon).", "HSE06 single point, 4 runs (163 atoms): 440 to 866 s each on 16 vCPUs (AMD EPYC, Intel Xeon)."]}